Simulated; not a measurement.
{"formula": "ZnP4", "space_group": "P4_12_12", "property": "band gap", "method": {"name": "HSE06, without phonons or spin–orbit coupling, but for the values that name the coupling", "program": "dft", "known_error": "In our tests on 150 semiconductors to which it gave 1 to 4 eV, HSE06 missed the measured gap by 0.3 eV on average, and was up to about 1 eV too narrow in ionic ones."}, "notes": ["HSE06's band edges were sought on its k-mesh, at points where the ground state's bands lie at or near their edges, and where its own levels pointed to a narrower gap. So a place that symmetry doesn't fix is usually taken from those bands, and is only rough.", "Coordinates of k are in the reciprocal axes of the conventional cell."], "structure": {"cell": {"a": 5.021, "c": 14.531}, "sites": [["Zn", "4a", 0.1966, 0.1966, 0], ["P", "8b", 0.0121, 0.8988, 0.1251], ["P", "8b", 0.0748, 0.6813, 0.799]], "relaxed_in": "r²SCAN", "starting_structure": "a calculated one from the Materials Project"}, "values": {"band_gap_eV": 1.55, "gap_type": "indirect", "valence_top_at": "Γ", "conduction_bottom_at": "near k = (0.08, 0.08, 0)", "least_direct_gap_eV": 1.59, "least_direct_gap_at": "near k = (0.08, 0.08, 0)", "band_gap_with_spin_orbit_eV": 1.55}, "ground_state": {"method": "r²SCAN", "program": "dft", "energy_above_hull_meV_per_atom": 57, "band_gap_eV": 1.14, "magnetic_order": "none"}, "notes_on_the_results": {"notes": ["At their nearest, the two edges' k-points lie 0.15 Å⁻¹ apart.", "Spin–orbit coupling doesn't change the gap in r²SCAN on this structure, and so is taken not to change HSE06's."]}, "run_times": {"this_property": ["HSE06 single point with band energies (20 atoms, 50 k-points, bands at 4 k-points): 2.4 min on 16 vCPUs (AMD EPYC).", "r²SCAN+SOC single point with band energies (20 atoms, 32 k-points, with a search for the band edges): 4.3 min on 16 vCPUs (AMD EPYC).", "Together these used 1.8 vCPU-hours.", "Of these, the runs added for a study of the band edges with spin–orbit coupling used 68 vCPU-minutes."]}}